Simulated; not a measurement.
{"formula": "Pb3SnTe4", "space_group": "P4/mmm", "property": "core-level binding energy in X-ray photoemission", "of": {"line": "Te 3d5/2"}, "method": {"name": "HSE06 without the valence electrons' spin–orbit coupling, with a core electron taken out of one atom in a supercell of 64 atoms, and the valence electrons relaxed (ΔSCF)", "program": "dft", "known_error": "In our tests without moments, this calculation in HSE06 put 15 measured lines of elements past Ti too low by 0.4 to 2.8 eV, so only differences between one element's crystals should be set against measurements."}, "notes": ["The hole leaves the supercell charged. The DFT code adds 0.06 eV for its periodic images, with the electrons' permittivity of 27.9 to 28.4 that it gives in r²SCAN.", "Counted from the valence band's top, an energy tells as much of that top as of the atom's charge, and a spectrum that is counted from the Fermi level would lie higher.", "If the valence band's top is mainly of the p states of Te, spin–orbit coupling would raise it, and the energy with it, by tenths of an eV.", "The sites of Te are numbered as the structure lists them, and a value without a site is the mean over its atoms.", "The energies are the calculation's own, with no measured line to set their scale. In the supercell, the DFT code's search for a lower state of the electrons was off. Satellites, vibrations and surfaces are left out.", "The remaining notes are on the crystal's structure and ground state.", "Without spin–orbit coupling, the gap in r²SCAN+rVV10 of a compound of Pb, Bi or Po can be far wider than the real one, as it is in PbTe and Bi₂Te₃.", "With spin–orbit coupling a gap in r²SCAN+rVV10 is usually too narrow, so it needn't be nearer the real one than the gap without."], "structure": {"cell": {"a": 4.563, "c": 12.904}, "sites": [["Pb", "1a", 0, 0, 0], ["Pb", "2h", 0.5, 0.5, 0.2508], ["Sn", "1b", 0, 0, 0.5], ["Te", "1c", 0.5, 0.5, 0], ["Te", "1d", 0.5, 0.5, 0.5], ["Te", "2g", 0, 0, 0.2534]], "relaxed_in": "r²SCAN+rVV10", "starting_structure": "a calculated one from the Materials Project"}, "values": {"binding_energy_from_the_valence_band_top_eV": 569.29, "binding_energy_from_the_valence_band_top_by_site_eV": {"Te1": 569.28, "Te2": 569.31, "Te3": 569.28}, "counted_from": "the valence band's top"}, "ground_state": {"method": "r²SCAN+rVV10", "program": "dft", "energy_above_hull_meV_per_atom": 5, "magnetic_order": "none"}, "notes_on_the_results": {"notes": ["The same calculation in plain r²SCAN gives a mean of 572.11 eV. Part of that difference is the core's own, and alike in all of the element's crystals."]}, "run_times": {"this_property": ["HSE06 single point (8 atoms, 72 k-points): 23 s on 16 vCPUs (AMD EPYC).", "r²SCAN DFPT permittivity and Born charges with their ground state (8 atoms, 128 k-points, 1,024-point k-mesh for the density and further k-points of its own for the field's response): 58 s on 16 vCPUs (AMD EPYC).", "pydefect, image-charge correction: 2 s on 4 vCPUs (AMD EPYC).", "HSE06 ΔSCF core-level binding energy from a ground state and a spin-polarised core-hole run, 3 runs (64 atoms, 9 k-points): 79 to 88 min each on 32 vCPUs (Intel Xeon), summing to 4.3 h.", "r²SCAN+rVV10 single point (8 atoms, 72 k-points): 8 s on 4 vCPUs (AMD EPYC).", "r²SCAN single point (8 atoms, 72 k-points): 7 s on 4 vCPUs (AMD EPYC).", "r²SCAN ΔSCF core-level binding energy from a ground state and a spin-polarised core-hole run, 3 runs (64 atoms, 9 k-points): 2.3 to 3.9 min each on 16 vCPUs (AMD EPYC), summing to 8.7 min.", "Together these used 139 vCPU-hours."]}}